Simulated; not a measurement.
{"subject": "Diffusion of one Cr adatom at an A step (with a square microfacet) of Rh(111)", "series": ["Adatoms at an A step (with a square microfacet) of Rh(111), in which the adatom changes", "Cr adatoms at an A step (with a square microfacet) of metals' close-packed faces, in which the substrate's metal changes"], "substrate": "The cell has Rh₈₀ and one adatom, in 10.69 × 11.02 Å at 90°, and is 24.1 Å high. It was cut from the fcc crystal (a = 3.780 Å in PBEsol), with close-packed rows along x, and its lowest 40 atoms are held. The slab is the vicinal (3 2 2) face, whose straight steps have no kinks and lie only four or five rows apart. The clean slab was relaxed in each semilocal method, also from one random shake, which found nothing lower by over 0.02 eV. No other reconstruction was tried, whatever the real face does.", "method": {"PBEsol": "Plane-wave PAW in the DFT code, with a cutoff of 420 eV (the middle of a smooth one), 3 × 3 k-points centred on Γ, Gaussian smearing of 0.15 eV extrapolated to zero, and a dipole correction. Spin is collinear, with a free moment. Each site and saddle is converged to 0.03 eV/Å on DFT's own forces, and each saddle's DFT curvature along its path is negative or nearly zero, unless a doubt says otherwise. Forces had an SCF tolerance of 1e-6 eV an atom, which is looser than the default. Each energy had the default, and the program's search for lower electronic states. In a magnetic slab that search keeps the order of the slab's moments.", "r²SCAN+rVV10": "Converged in the same way at its own lattice constant (+0.2%), with a cutoff of 510 eV. Its points began at PBEsol's, and it had no search of its own for other sites or paths.", "RPBE": "Converged in the same way at its own lattice constant (+1.9%), with a cutoff of 420 eV. PBEsol's points didn't give its barriers, so it had a search of its own, from those paths.", "search": "The learned potential PET-OMat-S v1.0.0, corrected to this case's 43 PBEsol points, proposed the structures. From 18 unlike places it found 6 sites and traced 5 paths between sites, and 2 exchanges with one surface atom, of which DFT followed the lowest if it came within about 0.6 eV of the hops. Every energy here is DFT's, but which sites a saddle joins, and the stability of each point in other directions, rest on that corrected potential.", "left_out": "The energies have no zero-point or thermal part, and no spin–orbit coupling. The cell is neutral, and the surface has no defects but those named."}, "known_errors": ["Against 5 measured barriers along steps, r²SCAN+rVV10's median error is 35% (0.27 eV), and against 10 measured Ehrlich–Schwoebel barriers it is 0.15 eV (120% of their mean size), with 0.68 eV the worst. PBEsol's are 39% and 136%, and RPBE's 30% and 98%. Always guessing the median measured value would err by 18% and 0.05 eV (44%), so both miss our marks. It was noticed afterwards that one measured descent probably counts from a trap at the step's brink. Counted so, r²SCAN+rVV10's median error falls to 0.10 eV (85%), which still misses. Real steps have kinks, at which descent can be easier. On flat faces, mostly of metals, r²SCAN+rVV10's barriers have a median error of 26% against 87 measurements, which misses our mark of 20%.", "Against 26 measured adsorption energies of metal atoms, nearly all on metals, r²SCAN+rVV10's median error is 26% (0.53 eV; always guessing the measured median gives 15%), and it binds too strongly in 21. That misses our mark of 10%.", "A harder search from other starts, begun on another potential, was made for 7 random cases of this sort (1 slower one had not ended, and may do worse). It changed none of 27 barriers by over 0.03 eV, and 1 more had a value in only one of the searches. Rearranged structures are only met by chance, and it met one over 0.1 eV below the usual search's lowest in none of those cases.", "In 4 random cases at steps, one more layer with a finer k-mesh and more vacuum changed barriers by a mean of 0.02 eV (4% of their mean size) and at most 0.05 eV, and adsorption energies by a mean of 0.01 eV (1% or less of their mean size) and at most 0.01 eV. It changed one case's Ehrlich–Schwoebel barriers by more, from +0.09 to -0.06 eV by a hop, and from -0.07 to -0.16 by exchange. Wider terraces weren't tried. "], "meanings": "An adsorption energy is from the clean slab and the free atom, and is negative where the atom binds. The terrace's hop runs along the step, between the first and second rows behind the edge's own. A barrier for descending counts from the lowest site at the brink, or from the terrace's if the brink has none. An Ehrlich–Schwoebel barrier is the descent's saddle less that of the terrace's hop. In an exchange the adatom takes the place of an atom of the edge, and pushes it out to the step's foot. Exchange on the terrace and along the foot isn't covered, though on some (100) faces it is the terrace's easier move.", "doubts": ["Some of these results are doubtful; see the notes after them."], "energies_eV": {"barrier for hopping on the terrace": {"PBEsol": 0.191, "r²SCAN+rVV10": 0.101, "RPBE": 0.117}, "barrier for hopping along the step's foot": {"PBEsol": 0.55, "r²SCAN+rVV10": 0.415, "RPBE": 0.439}, "barrier for descending by a hop": {"PBEsol": 0.563, "r²SCAN+rVV10": 0.459, "RPBE": 0.425}, "Ehrlich–Schwoebel barrier, by a hop": {"PBEsol": 0.538, "r²SCAN+rVV10": 0.546, "RPBE": 0.454}, "barrier for descending by exchange": {"PBEsol": 0.348, "r²SCAN+rVV10": 0.539, "RPBE": 0.377}, "Ehrlich–Schwoebel barrier, by exchange": {"PBEsol": 0.323, "r²SCAN+rVV10": 0.626, "RPBE": 0.406}, "energy at the step's foot, from the terrace": {"PBEsol": -1.051, "r²SCAN+rVV10": -0.98, "RPBE": -0.885}, "adsorption energy at the step's foot": {"PBEsol": -4.661, "r²SCAN+rVV10": -4.227, "RPBE": -3.622}}, "agreement_between_methods": ["The barrier for hopping along the step's foot spans 0.135 eV among these 3 methods, or 29% of their mean size.", "The adsorption energy at the step's foot spans 1.039 eV among these 3 methods, or 25% of their mean size.", "Of descent by a hop and descent by exchange, descent by a hop is lower in r²SCAN+rVV10, while descent by exchange is lower in PBEsol and RPBE.", "They agree on the sign of each energy that more than one of them gives."], "rates_per_second": {"about": "At 25, 100, 250 and 400 °C, for crossing one copy of that saddle from the site that its barrier counts from, by transition-state theory with no tunnelling or recrossing. Every method takes PBEsol's prefactors, which treat the adatom alone, on a held slab, as a quantum harmonic oscillator. The prefactors haven't been checked against measurements, and an error of 0.1 eV in a barrier changes a rate 49-fold at 25 °C and 5.6-fold at 400 °C.", "hopping on the terrace": {"prefactor": "3.1e12, 3.1e12, 3.1e12, 3.1e12 (from vibrations of 3.8, 3.8 and 4.3 THz at the site, and 3.9 and 5.2 THz across the saddle)", "note": "The barrier is under 3 kT from 250 °C in r²SCAN+rVV10 and RPBE. The motion is then no longer by separate hops, and the rate is only a scale.", "PBEsol": "1.8e9, 8.2e9, 4.5e10, 1.2e11", "r²SCAN+rVV10": "6.1e10, 1.3e11, 3.3e11, 5.4e11", "RPBE": "3.3e10, 8.2e10, 2.3e11, 4.1e11", "fastest_over_slowest": "33, 16, 7.4, 4.7"}, "hopping along the step's foot": {"prefactor": "5.8e12, 5.7e12, 5.7e12, 5.7e12 (from vibrations of 4.0, 4.4 and 5.7 THz at the site, and 2.9 and 6.1 THz across the saddle)", "PBEsol": "2.9e3, 2.1e5, 2.9e7, 4.3e8", "r²SCAN+rVV10": "5.6e5, 1.4e7, 5.7e8, 4.4e9", "RPBE": "2.2e5, 6.8e6, 3.4e8, 2.9e9", "fastest_over_slowest": "1.9e2, 67, 20, 10"}, "descending by a hop": {"prefactor": "3.6e12, 3.6e12, 3.6e12, 3.6e12 (from vibrations of 3.5, 3.8 and 4.6 THz at the site, and 3.6 and 4.8 THz across the saddle)", "PBEsol": "1.1e3, 8.9e4, 1.3e7, 2.2e8", "r²SCAN+rVV10": "6.3e4, 2.3e6, 1.4e8, 1.3e9", "RPBE": "2.4e5, 6.5e6, 2.9e8, 2.3e9", "fastest_over_slowest": "2.2e2, 73, 21, 11"}, "descending by exchange": {"prefactor": "3.1e12, 3.1e12, 3.1e12, 3.1e12 (assumed to be that for hopping on the terrace, so these rates may be tenfold off or more)", "PBEsol": "4.1e6, 6.2e7, 1.4e9, 7.7e9", "r²SCAN+rVV10": "2.4e3, 1.6e5, 2.0e7, 2.9e8", "RPBE": "1.3e6, 2.5e7, 7.3e8, 4.7e9", "fastest_over_slowest": "1.7e3, 3.8e2, 69, 27"}}, "sites_and_saddles_in_PBEsol": {"terrace site": {"nearest_neighbours_A": "3 Rh at 2.30", "distance_beyond_the_edge's_row_A": -2.99, "height_over_the_edge's_row_A": 1.7, "most_displaced_atom_of_the_slab": "Rh, by 0.12 Å", "adatom's_Bader_charge_e": 0.71, "adatom's_Hirshfeld_moment_muB": 2.6, "cell's_moment_muB": 1.43, "change_in_the_work_function_eV": -0.51, "atoms_around_the_adatom_A": "Cr 0.00 0.00 0.00; Rh 0.00 1.30 -1.89; Rh -1.42 -1.12 -1.42; Rh 1.42 -1.12 -1.42; Rh 0.00 -3.30 -1.06; Rh 2.68 1.19 -1.90; Rh -2.68 1.19 -1.90; Rh 0.00 -0.74 -3.72"}, "saddle on the terrace": {"energy_over_the_terrace_site_eV": 0.191, "nearest_neighbours_A": "1 Rh at 2.31, 1 Rh at 2.32", "distance_beyond_the_edge's_row_A": -3.44, "height_over_the_edge's_row_A": 1.91, "most_displaced_atom_of_the_slab": "Rh, by 0.10 Å", "adatom's_Bader_charge_e": 0.69, "adatom's_Hirshfeld_moment_muB": 3.44, "cell's_moment_muB": 2.55, "change_in_the_work_function_eV": -0.58, "adatom's_rough_share_of_the_motion_along_the_path": 0.97, "atoms_around_the_adatom_A": "Cr 0.00 0.00 0.00; Rh -0.59 -1.61 -1.56; Rh 0.82 0.79 -2.02; Rh -1.87 0.72 -1.97; Rh 2.12 -1.52 -1.55; Rh -3.23 -1.54 -1.58; Rh -0.55 3.01 -2.48; Rh 0.80 -3.76 -1.18; Rh 3.48 0.72 -2.03; Rh 0.80 -1.22 -3.85"}, "site at the brink": {"energy_over_the_terrace_site_eV": 0.167, "nearest_neighbours_A": "1 Rh at 2.29, 2 Rh at 2.31", "distance_beyond_the_edge's_row_A": -0.72, "height_over_the_edge's_row_A": 1.69, "most_displaced_atom_of_the_slab": "Rh, by 0.11 Å", "adatom's_Bader_charge_e": 0.67, "adatom's_Hirshfeld_moment_muB": 2.68, "cell's_moment_muB": 1.52, "change_in_the_work_function_eV": -0.52, "atoms_around_the_adatom_A": "Cr 0.00 0.00 0.00; Rh 0.00 1.27 -1.91; Rh 1.40 -1.11 -1.46; Rh -1.40 -1.11 -1.46; Rh 2.67 1.17 -1.90; Rh -2.67 1.17 -1.90; Rh 0.00 -0.81 -3.70"}, "saddle of the descent by a hop": {"energy_over_the_terrace_site_eV": 0.729, "nearest_neighbours_A": "2 Rh at 2.29", "distance_beyond_the_edge's_row_A": 0.82, "height_over_the_edge's_row_A": 1.69, "most_displaced_atom_of_the_slab": "Rh, by 0.08 Å", "adatom's_Bader_charge_e": 0.61, "adatom's_Hirshfeld_moment_muB": 3.59, "cell's_moment_muB": 2.63, "change_in_the_work_function_eV": -0.64, "adatom's_rough_share_of_the_motion_along_the_path": 0.98, "atoms_around_the_adatom_A": "Cr 0.00 0.00 0.00; Rh 1.39 0.47 -1.76; Rh -1.39 0.47 -1.76; Rh 0.00 2.67 -2.20; Rh 1.34 -1.56 -3.46; Rh -1.34 -1.56 -3.46; Rh 0.00 0.69 -4.02"}, "saddle of the descent by exchange": {"energy_over_the_terrace_site_eV": 0.515, "nearest_neighbours_A": "1 Rh at 2.12, 1 Rh at 2.22, 1 Rh at 2.34", "distance_beyond_the_edge's_row_A": -0.9, "height_over_the_edge's_row_A": 1.21, "most_displaced_atom_of_the_slab": "Rh, by 0.84 Å", "adatom's_Bader_charge_e": 0.71, "adatom's_Hirshfeld_moment_muB": 1.79, "cell's_moment_muB": 1.23, "change_in_the_work_function_eV": -0.27, "adatom's_rough_share_of_the_motion_along_the_path": 0.34, "atoms_around_the_adatom_A": "Cr 0.00 0.00 0.00; Rh -0.52 -1.87 -0.84; Rh 1.21 1.20 -1.42; Rh -1.56 1.13 -1.34; Rh 2.41 -1.12 -0.95; Rh -2.97 -1.10 -0.95; Rh 1.13 -0.88 -3.17; Rh -1.52 -0.87 -3.14; Rh -0.19 3.37 -1.85; Rh -0.20 1.40 -3.66"}, "site at the step's foot": {"energy_over_the_terrace_site_eV": -1.051, "nearest_neighbours_A": "2 Rh at 2.40, 2 Rh at 2.54, 1 Rh at 2.61", "distance_beyond_the_edge's_row_A": 2.19, "height_over_the_edge's_row_A": -0.11, "most_displaced_atom_of_the_slab": "Rh, by 0.08 Å", "adatom's_Bader_charge_e": 0.78, "adatom's_Hirshfeld_moment_muB": 2.78, "cell's_moment_muB": 1.88, "change_in_the_work_function_eV": -0.2, "atoms_around_the_adatom_A": "Cr 0.00 0.00 0.00; Rh -1.37 0.14 -1.97; Rh 1.37 0.14 -1.97; Rh 1.34 2.13 -0.30; Rh -1.34 2.13 -0.30; Rh 0.00 -2.10 -1.55; Rh 0.00 2.41 -2.53; Rh 2.68 -2.12 -1.61; Rh -2.68 -2.12 -1.61"}, "saddle along the step's foot": {"energy_over_the_terrace_site_eV": -0.501, "nearest_neighbours_A": "1 Rh at 2.31, 1 Rh at 2.58, 1 Rh at 2.63, 1 Rh at 2.68", "distance_beyond_the_edge's_row_A": 2.77, "height_over_the_edge's_row_A": -0.16, "most_displaced_atom_of_the_slab": "Rh, by 0.14 Å", "adatom's_Bader_charge_e": 0.75, "adatom's_Hirshfeld_moment_muB": 3.37, "cell's_moment_muB": 2.36, "change_in_the_work_function_eV": -0.27, "adatom's_rough_share_of_the_motion_along_the_path": 0.97, "atoms_around_the_adatom_A": "Cr 0.00 0.00 0.00; Rh -0.06 0.77 -2.18; Rh 1.29 -1.54 -1.63; Rh -1.40 -1.53 -1.62; Rh -0.06 2.65 -0.39; Rh 2.62 0.71 -2.03; Rh -2.74 0.71 -2.04; Rh 2.61 2.72 -0.38; Rh -2.73 2.72 -0.38; Rh -0.06 -3.83 -1.22; Rh -0.06 -1.22 -3.95; Rh 1.29 2.99 -2.59"}}, "clean_surface": {"work_function_eV": {"PBEsol": 5.1, "r²SCAN+rVV10": 5.03, "RPBE": 4.79}, "largest_Hirshfeld_moment_of_an_atom_muB": {"PBEsol": 0.0, "r²SCAN+rVV10": 0.74, "RPBE": 0.0}}, "free_atom": {"moment_muB": {"PBEsol": 6.0, "r²SCAN+rVV10": 6.0, "RPBE": 6.0}}, "notes_on_the_results": {"doubts": ["The clean slab is magnetic in r²SCAN+rVV10 (up to 0.74 μB on an atom), but not in PBEsol and RPBE. That magnetism may be an error of the functional, which its values then carry."]}, "run_times": ["r²SCAN+rVV10 relaxation of a bulk metal in the DFT code (1 atoms): 9 s on 8 vCPUs (AMD EPYC).", "r²SCAN+rVV10 relaxation of a clean slab (80 atoms): 2,381 s on 16 vCPUs (AMD EPYC).", "PBEsol relaxation of a bulk metal in the DFT code (1 atoms): 8 s on 8 vCPUs (AMD EPYC).", "PBEsol relaxation of a clean slab, 2 runs (80 atoms): 177 to 420 s each on 16 vCPUs (AMD EPYC).", "search for sites and paths on the learned potential PET-OMat-S v1.0.0 (81 atoms): 219 s on 8 vCPUs (Intel Xeon).", "PBEsol single points that steer the search in the DFT code, 7 runs (81 atoms): 11 to 21 s each on one H100.", "search for sites and paths on the learned potential PET-OMat-S v1.0.0, corrected to the DFT points so far, 7 runs (81 atoms): 123 to 504 s each on 8 vCPUs (AMD EPYC, Intel Xeon).", "PBEsol points that settle a minimum, and its search for lower states, in the DFT code, 5 runs (81 atoms): 31 to 59 s each on one H100.", "PBEsol points that settle a saddle, and its search for lower states, in the DFT code, 4 runs (81 atoms): 43 to 71 s each on one H100.", "PBEsol single point of a clean slab, with the search for lower states, in the DFT code (80 atoms): 501 s on 16 vCPUs (AMD EPYC).", "PBEsol states of a free atom in the DFT code (1 atoms): 10 s on 8 vCPUs (AMD EPYC).", "PBEsol single points for the adatom's vibrations in the DFT code, 6 runs (81 atoms): 32 to 47 s each on one H100.", "r²SCAN+rVV10 single point of a clean slab, with the search for lower states, in the DFT code (80 atoms): 1,516 s on 16 vCPUs (AMD EPYC 9755).", "r²SCAN+rVV10 states of a free atom in the DFT code (1 atoms): 31 s on 8 vCPUs (AMD EPYC).", "r²SCAN+rVV10 points that settle a minimum, and its search for lower states, in the DFT code, 3 runs (81 atoms): 75 to 98 s each on one H100.", "r²SCAN+rVV10 points that settle a saddle, and its search for lower states, in the DFT code, 4 runs (81 atoms): 73 to 125 s each on one H100.", "RPBE relaxation of a bulk metal in the DFT code (1 atoms): 8 s on 8 vCPUs (AMD EPYC).", "RPBE relaxation of a clean slab, 2 runs (80 atoms): 194 to 525 s each on 16 vCPUs (AMD EPYC).", "RPBE single point of a clean slab, with the search for lower states, in the DFT code (80 atoms): 476 s on 16 vCPUs (AMD EPYC).", "RPBE states of a free atom in the DFT code (1 atoms): 10 s on 8 vCPUs (AMD EPYC).", "RPBE points that settle a minimum, and its search for lower states, in the DFT code, 3 runs (81 atoms): 37 to 70 s each on one H100.", "RPBE points that settle a saddle, and its search for lower states, in the DFT code, 6 runs (81 atoms): 46 to 71 s each on one H100.", "RPBE single points that steer the search in the DFT code, 6 runs (81 atoms): 16 to 23 s each on one H100."]}